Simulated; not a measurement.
{"formula": "KBiTe2", "space_group": "R-3m", "property": "relaxed structure and formation energy", "method": {"name": "r²SCAN+rVV10", "program": "dft", "known_error": "On compounds with a large volume per atom in our tests, it missed measured formation enthalpies by 0.06 eV per atom and volumes by 1.7% on average. Its competing phases and elements may have used any of our builds. Put on one zero, their energies agreed within 0.13 meV per atom in nine of ten, but about one magnetic run in fifty ended in another state."}, "notes": ["A learned potential took the relaxation's first steps, and DFT finished it. No distortion of lower symmetry was looked for, except any that an order of spins or orbitals brings, so the crystal may be unstable against one.", "The values with spin–orbit coupling rest on a further run, with no atom moved. All the others leave it out. In our tests on four compounds of Pb, formation energies lay 0.12 eV per atom below measured enthalpies on average without the coupling, and 0.03 below with it.", "The hull is built from a list of measured and predicted phases of these elements, in the same method. Most of those were relaxed by a learned potential and then loosely by DFT, which in a few left the potential's cell as it was.", "Without spin–orbit coupling, which lowers free atoms of Tl, Pb, Bi and Po, the cohesive energy is too high.", "The formation energy is relative to bcc K, rhombohedral Bi and trigonal Te.", "Our list of phases has no other structure of this formula, so none was compared.", "Without spin–orbit coupling, the gap in r²SCAN+rVV10 of a compound of Pb, Bi or Po can be far wider than the real one, as it is in PbTe and Bi₂Te₃.", "With spin–orbit coupling a gap in r²SCAN+rVV10 is usually too narrow, so it needn't be nearer the real one than the gap without."], "structure": {"cell": {"a": 4.53, "c": 24.556}, "sites": [["K", "3a", 0, 0, 0], ["Bi", "3b", 0, 0, 0.5], ["Te", "6c", 0, 0, 0.2385]], "relaxed_in": "r²SCAN+rVV10", "before_relaxation": {"source": "a calculated one, made by putting other elements into a structure from the Materials Project or the Crystallography Open Database and relaxing it with the learned potential PET-OMat", "space_group": "R-3m", "cell": {"a": 4.603, "c": 24.847}, "sites": [["K", "3a", 0, 0, 0], ["Bi", "3b", 0, 0, 0.5], ["Te", "6c", 0, 0, 0.2374]]}}, "values": {"formation_energy_eV_per_atom": -0.729, "energy_above_hull_meV_per_atom": 0, "cohesive_energy_eV_per_atom": 2.85, "band_gap_eV": 1.43, "gap_is_direct": false, "least_direct_gap_eV": 1.66, "density_g_per_cm3": 5.75, "volume_Å3_per_atom": 36.36, "magnetic_order": "none", "formation_energy_with_spin_orbit_eV_per_atom": -0.665, "band_gap_with_spin_orbit_eV": 0.69, "least_direct_gap_with_spin_orbit_eV": 0.79, "dimensions_of_bonding": 3, "is_polar": false, "nearest_neighbours_Å": {"Bi–Te": 3.15, "K–Te": 3.5}, "neighbours": {"K": "6 Te at 3.50 Å [KTe₆ octahedron, angles 81 to 99°]", "Bi": "6 Te at 3.15 Å [BiTe₆ octahedron]", "Te": "3 Bi at 3.15 Å and 3 K at 3.50 Å"}, "lowest_mixture_of_other_formulas": [{"formula": "K2Bi8Te13", "space_group": "C2/m", "share_of_atoms": 0.523, "formation_energy_eV_per_atom": -0.417, "structure_is_by_analogy": true}, {"formula": "K3BiTe3", "space_group": "P2_13", "share_of_atoms": 0.477, "formation_energy_eV_per_atom": -0.947, "structure_is_from": "the Materials Project"}], "energy_above_that_mixture_meV_per_atom": -60}, "notes_on_the_results": {"notes": ["Through its 6 Te, Bi shares edges with 6 Bi. That count leaves out K.", "The relaxed crystal is itself among the listed phases, one built by analogy with a form of NaBiTe₂.", "No moments survive from a start with parallel spins.", "The band gap is indirect, from a point near k = (0.1, 0.1, 0.03) to the zone-boundary point k = (0, 0, 1.5). The least direct gap lies at the zone-boundary point k = (0, 0, 1.5). Here k is in the reciprocal axes of the conventional cell."]}, "run_times": {"relaxation_and_ground_state": ["The learned potential PET-MAD, first guess at the structure, which DFT may not use (4 atoms): 12 s on 4 vCPUs (AMD EPYC).", "r²SCAN+rVV10 single point, 2 runs (4 atoms): 3 s (49 k-points) and 10 s (64 k-points, spin-polarised) on 4 vCPUs.", "r²SCAN+rVV10 relaxation, 2 runs (4 atoms, 5 steps): 4 s (64 k-points) and 21 s (256 k-points) on 4 vCPUs (Intel Xeon).", "r²SCAN+rVV10 single point with band energies, 3 runs (4 atoms, 64 k-points): from 4 s (bands at 38 k-points) to 8 s (bands at 19 k-points) on 4 vCPUs (Intel Xeon), summing to 20 s.", "r²SCAN+rVV10+SOC single point with band energies (4 atoms, 49 k-points, bands at 10 k-points): 6 s on 4 vCPUs (Intel Xeon 6975P-C).", "r²SCAN+rVV10+SOC single point with band energies (4 atoms, 49 k-points, with a search for the band edges over many further k-points): 8 s on 16 vCPUs (AMD EPYC).", "Together these used 7.2 vCPU-minutes."]}}